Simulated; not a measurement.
{"material": "Pm-3m LuMg(110) on Pnma Co₂Si(100)", "family": "joints between two conductors", "design": {"substrate": "Co2Si", "film": "LuMg", "fit": 1}, "method": "One abrupt interface between two stoichiometric slabs in vacuum, at 0 K, with the film strained to the substrate. Indices are on the axes of each space group's standard setting. Each crystal was relaxed beforehand in r²SCAN+rVV10 in VASP. The learned potential PET-MAD ranked its faces and endings, and with D3 chose the arrangement, and but for magnetic metals and some other magnets set the film's thinning and inner displacements and each slab's far face, which DFT holds as they are. r²SCAN+rVV10 in our DFT code (PAW, 480 eV, dipole correction) relaxed up to 6 Å on each side of the interface, and the same atoms of each slab alone, for up to three pairs of endings. The values are those of the pair with the highest work of separation less the cost of its two cuts, which is the potential's less what the bare slabs gain in DFT.", "check_against_measurements": {"summary": "The works were compared with published values for 30 pairs. The 6 pairs of solid elements, whose values rest on estimated surface energies, were 0.27 J/m² off (root mean square), but the 24 of a metal on a carbide, nitride or boride, mostly measured as liquid drops and then raised by 28% (the median by which the solid metals' calculated surface energies exceed their liquids' measured surface tensions), were 1.3 J/m² too high on average, and their differences hardly beat predicting none (1.15 against 1.26 J/m²). The work functions of 41 faces, nearly all of elements, were 0.31 eV off, and 0.11 eV too low on average. Works between other compounds, and the distance, are unchecked. About a fifth of the library was added after this comparison: most of its magnets, ordered alloys and semimetals, every crystal of over 24 atoms, and those with Pr, Nd or a noble gas.", "properties": {"work of separation": {"bar": "missed, with an error in a change of 1.18 J/m², against a bar of 0.45 and 1.44 for predicting no change", "least_change_taken_as_resolved": "1.45 J/m²"}, "contact potential": {"bar": "missed, with an error in a change of 0.41 eV, against a bar of 0.30 and 0.82 for predicting no change", "least_change_taken_as_resolved": "0.45 eV"}}}, "known_limit": "Where our DFT code holds a lanthanide's 4f shell in the core, it uses pslibrary's PAW files with an added f projector. That projector was set by agreement with VASP, so a repeat in VASP isn't wholly independent.", "warnings": ["Co₂Si is taken to have no magnetic order, and so has no spin here, whether or not r²SCAN would give it a moment.", "The 4f electrons of Lu are held in the core, as for a trivalent atom, by pslibrary's PAW files with an added f projector that was set by agreement with VASP.", "Nothing tests how far the two crystals would react in time, or whether this interface could be grown. Other faces, endings or oxygen contents can give very different values."], "caution": "Some of these results are doubtful; see the notes after them.", "substrate": {"formula": "Co2Si", "space_group": "Pnma", "lattice_lengths_A": [4.798, 3.659, 6.982], "face": "(100)", "cells_in_the_ending": 1, "outer_planes_before_relaxing": "Co, Co at 0.4 Å, CoSi at 1.1 Å, CoSi at 1.7 Å", "on_the_relaxed_bare_face": "each element's outermost atom lies at a depth of 0.0 Å for Co and 0.8 Å for Si", "bare_work_function_eV": 4.06}, "film": {"formula": "LuMg", "space_group": "Pm-3m", "lattice_lengths_A": [3.71, 3.71, 3.71], "face": "(110)", "cells_in_the_ending": 1, "outer_planes_before_relaxing": "LuMg, LuMg at 2.6 Å", "on_the_relaxed_bare_face": "each element's outermost atom lies at a depth of 0.0 Å for Mg and 0.4 Å for Lu", "note": "The lattice lengths are the unstrained crystal's, and the bare levels the strained film's.", "bare_work_function_eV": 3.91}, "fit": "4 cells of LuMg(110) on 3 of Co₂Si(100), with [001] along [010], in 76.7 Å² and 130 atoms; the film is strained by −0.2% and −1.4% in the plane and +0.6% along its normal", "values": {"work_of_separation_J_per_m2": 4.25, "shortest_distance_across_A": 2.45, "contact_potential_eV": -0.16}, "standard_errors": {}, "definitions": {"work_of_separation_J_per_m2": "The energy to part the interface into two relaxed slabs, with the film still strained.", "shortest_distance_across_A": "The shortest distance between an atom of the substrate and one of the film.", "contact_potential_eV": "The film's work function less the substrate's, on the bare faces that join."}, "search": ["the learned potential PET-MAD, with D3's dispersion, relaxed 30 placings of 3 pairs of endings, and has a work of separation of 4.45 J/m² for this one", "Co₂Si ends, before relaxing and in one cell of its face, in Co, Co at 0.4 Å, CoSi at 1.1 Å, CoSi at 1.7 Å", "LuMg ends, before relaxing and in one cell of its face, in LuMg, LuMg at 2.6 Å"], "other_endings": ["in the same DFT with Co₂Si ending in Co, CoSi at 0.7 Å, CoSi at 1.3 Å, Co at 2.0 Å, which ranks 0.41 J/m² behind: contact potential −0.49 eV and work of separation 3.71 J/m², with a bare work function of 4.40 eV for Co₂Si and Mg–Co nearest across (its joined cell's furthest atom, of Lu, moved 0.75 Å)", "in the same DFT with Co₂Si ending in CoSi, CoSi at 0.7 Å, Co at 1.4 Å, Co at 1.8 Å, which ranks 0.79 J/m² behind: contact potential −0.86 eV and work of separation 3.46 J/m², with a bare work function of 4.77 eV for Co₂Si and Lu–Co nearest across (its joined cell's furthest atom, of Mg, moved 1.31 Å; less sure, for a rearranged joined cell)"], "bonding": "shortest distance across 2.45 Å (Mg–Co, the film's atom first); contacts within 1.17 times their covalent radii and 0.7 Å of both atoms' shortest: Mg–Co 15.7 per nm² at 2.45–3.06 Å, Lu–Co 23.5 per nm² at 2.46–3.10 Å, Mg–Si 1.3 per nm² at 2.83 Å, Lu–Si 11.7 per nm² at 2.84–3.18 Å", "structure": {"cell_A": [[3.659, 0.0, 0.0], [0.0, 20.947, 0.0], [0.0, 0.0, 38.4]], "symbols": "Co Si Si Co Co Co Co Si Si Co Co Co Co Si Si Co Co Co Co Si Si Co Co Co Co Si Si Co Co Co Co Si Si Co Co Co Co Si Si Co Co Co Co Si Si Co Co Co Co Si Si Co Co Co Co Si Si Co Co Co Co Si Si Co Co Co Co Si Si Co Co Co Co Si Si Co Co Co Co Si Si Co Co Co Co Si Si Co Co Co Lu Mg Lu Mg Lu Mg Lu Mg Lu Mg Lu Mg Lu Mg Lu Mg Lu Mg Lu Mg Lu Mg Lu Mg Lu Mg Lu Mg Lu Mg Lu Mg Lu Mg Lu Mg Lu Mg Lu Mg", "substrate_atoms": 90, "positions_from_the_learned_potential_A": [[0.91, 0.48, 7.59], [0.92, 2.72, 7.72], [2.74, 6.29, 8.18], [2.75, 3.94, 8.33], [2.74, 1.61, 8.83], [0.91, 5.4, 9.17], [0.91, 3.04, 9.94], [0.92, 0.7, 9.93], [2.75, 4.23, 10.54], [2.74, 6.54, 10.58], [2.74, 1.94, 11.25], [0.91, 5.04, 11.61], [0.91, 0.45, 12.23], [0.92, 2.75, 12.38], [2.74, 6.24, 12.86], [2.74, 3.94, 12.99], [2.74, 1.52, 13.63], [0.91, 5.43, 14.0], [0.91, 3.04, 14.67], [0.91, 0.74, 14.79], [2.74, 4.23, 15.29], [2.74, 6.54, 15.36], [2.74, 1.97, 16.02], [0.91, 5.05, 16.45], [0.91, 0.39, 17.06], [0.91, 2.66, 17.4], [2.74, 6.2, 17.67], [2.74, 3.88, 17.77], [2.74, 1.46, 18.35], [0.91, 7.3, 19.06], [0.91, 7.46, 7.59], [0.92, 9.7, 7.72], [2.74, 13.27, 8.18], [2.75, 10.92, 8.33], [2.74, 8.59, 8.83], [0.91, 12.38, 9.17], [0.91, 10.02, 9.94], [0.92, 7.69, 9.93], [2.75, 11.21, 10.54], [2.74, 13.52, 10.58], [2.74, 8.93, 11.25], [0.91, 12.02, 11.61], [0.91, 7.43, 12.23], [0.92, 9.74, 12.38], [2.74, 13.23, 12.86], [2.74, 10.93, 12.99], [2.74, 8.53, 13.61], [0.91, 12.46, 14.0], [0.92, 10.04, 14.64], [0.92, 7.7, 14.61], [2.75, 11.24, 15.26], [2.74, 13.53, 15.44], [2.75, 8.99, 15.98], [0.92, 12.01, 16.4], [0.92, 7.48, 16.82], [0.92, 9.77, 17.15], [2.74, 13.3, 17.79], [2.75, 10.92, 17.81], [2.74, 8.48, 18.3], [0.91, 12.34, 18.74], [0.91, 14.44, 7.59], [0.92, 16.68, 7.72], [2.74, 20.25, 8.18], [2.75, 17.9, 8.33], [2.74, 15.58, 8.83], [0.91, 19.37, 9.17], [0.91, 17.01, 9.94], [0.92, 14.67, 9.93], [2.75, 18.19, 10.54], [2.74, 20.51, 10.58], [2.74, 15.91, 11.25], [0.91, 19.0, 11.61], [0.91, 14.41, 12.23], [0.92, 16.72, 12.38], [2.74, 20.21, 12.86], [2.74, 17.91, 12.99], [2.74, 15.47, 13.62], [0.91, 19.44, 13.98], [0.91, 17.0, 14.62], [0.92, 14.7, 14.78], [2.75, 18.21, 15.19], [2.74, 20.5, 15.42], [2.74, 15.95, 15.97], [0.92, 18.98, 16.32], [0.91, 14.43, 17.07], [0.92, 16.69, 17.29], [2.74, 20.16, 17.77], [2.74, 17.91, 17.52], [2.74, 15.65, 18.29], [0.91, 18.89, 18.66], [0.92, 15.3, 30.57], [2.75, 12.68, 30.81], [0.91, 12.68, 28.18], [2.75, 15.3, 28.04], [0.91, 15.3, 25.5], [2.74, 12.68, 25.5], [0.91, 12.63, 22.95], [2.75, 15.28, 22.74], [0.92, 14.87, 19.92], [2.74, 12.32, 20.47], [0.92, 10.06, 30.57], [2.75, 7.45, 30.81], [0.91, 7.45, 28.18], [2.75, 10.06, 28.04], [0.91, 10.06, 25.5], [2.74, 7.45, 25.5], [0.91, 7.45, 23.07], [2.75, 10.02, 22.82], [0.91, 9.83, 20.02], [2.74, 7.26, 20.7], [0.92, 4.83, 30.57], [2.75, 2.21, 30.81], [0.91, 2.21, 28.18], [2.75, 4.83, 28.04], [0.91, 4.83, 25.5], [2.74, 2.21, 25.5], [0.91, 2.21, 23.03], [2.75, 4.82, 22.69], [0.92, 4.85, 19.54], [2.75, 2.58, 20.52], [0.92, 20.54, 30.57], [2.75, 17.92, 30.81], [0.91, 17.92, 28.18], [2.75, 20.54, 28.04], [0.91, 20.54, 25.5], [2.74, 17.92, 25.5], [0.91, 17.96, 22.83], [2.75, 20.57, 22.84], [0.91, 0.06, 19.97], [2.74, 17.74, 20.14]], "relaxed_positions_A": [[0.91, 0.48, 7.59], [0.92, 2.72, 7.72], [2.74, 6.29, 8.18], [2.75, 3.94, 8.33], [2.74, 1.61, 8.83], [0.91, 5.4, 9.17], [0.91, 3.04, 9.94], [0.92, 0.7, 9.93], [2.75, 4.23, 10.54], [2.74, 6.54, 10.58], [2.74, 1.94, 11.25], [0.91, 5.04, 11.61], [0.91, 0.45, 12.23], [0.92, 2.75, 12.38], [2.74, 6.24, 12.86], [2.74, 3.94, 12.99], [2.74, 1.51, 13.63], [0.91, 5.42, 14.02], [0.91, 3.03, 14.65], [0.91, 0.74, 14.83], [2.74, 4.2, 15.33], [2.74, 6.52, 15.36], [2.74, 1.96, 16.03], [0.91, 5.05, 16.46], [0.91, 0.35, 17.08], [0.91, 2.63, 17.49], [2.74, 6.2, 17.68], [2.74, 3.88, 17.8], [2.74, 1.47, 18.39], [0.91, 7.31, 19.07], [0.91, 7.46, 7.59], [0.92, 9.7, 7.72], [2.74, 13.27, 8.18], [2.75, 10.92, 8.33], [2.74, 8.59, 8.83], [0.91, 12.38, 9.17], [0.91, 10.02, 9.94], [0.92, 7.69, 9.93], [2.75, 11.21, 10.54], [2.74, 13.52, 10.58], [2.74, 8.93, 11.25], [0.91, 12.02, 11.61], [0.91, 7.43, 12.23], [0.92, 9.74, 12.38], [2.74, 13.23, 12.86], [2.74, 10.93, 12.99], [2.74, 8.52, 13.61], [0.91, 12.46, 14.03], [0.91, 10.04, 14.64], [0.91, 7.71, 14.62], [2.74, 11.23, 15.27], [2.74, 13.52, 15.47], [2.74, 8.98, 15.99], [0.91, 12.01, 16.41], [0.91, 7.45, 16.82], [0.91, 9.74, 17.18], [2.74, 13.32, 17.86], [2.74, 10.92, 17.8], [2.74, 8.49, 18.33], [0.91, 12.28, 18.75], [0.91, 14.44, 7.59], [0.92, 16.68, 7.72], [2.74, 20.25, 8.18], [2.75, 17.9, 8.33], [2.74, 15.58, 8.83], [0.91, 19.37, 9.17], [0.91, 17.01, 9.94], [0.92, 14.67, 9.93], [2.75, 18.19, 10.54], [2.74, 20.51, 10.58], [2.74, 15.91, 11.25], [0.91, 19.0, 11.61], [0.91, 14.41, 12.23], [0.92, 16.72, 12.38], [2.74, 20.21, 12.86], [2.74, 17.91, 12.99], [2.74, 15.46, 13.62], [0.91, 19.44, 14.0], [0.91, 16.99, 14.61], [0.91, 14.71, 14.83], [2.74, 18.18, 15.21], [2.74, 20.48, 15.44], [2.74, 15.95, 16.0], [0.91, 18.97, 16.32], [0.91, 14.41, 17.1], [0.91, 16.68, 17.47], [2.74, 20.19, 17.83], [2.74, 17.92, 17.54], [2.74, 15.62, 18.35], [0.91, 18.97, 18.65], [0.92, 15.3, 30.68], [2.75, 12.68, 30.92], [0.91, 12.68, 28.29], [2.75, 15.3, 28.15], [0.91, 15.3, 25.61], [2.74, 12.68, 25.61], [0.91, 12.65, 23.01], [2.74, 15.29, 22.8], [0.91, 14.85, 19.95], [2.74, 12.31, 20.5], [0.92, 10.06, 30.68], [2.75, 7.44, 30.92], [0.91, 7.44, 28.29], [2.75, 10.06, 28.15], [0.91, 10.06, 25.61], [2.74, 7.44, 25.61], [0.91, 7.43, 23.13], [2.74, 10.01, 22.88], [0.91, 9.79, 20.02], [2.74, 7.25, 20.73], [0.92, 4.82, 30.68], [2.75, 2.21, 30.92], [0.91, 2.21, 28.29], [2.75, 4.82, 28.15], [0.91, 4.82, 25.61], [2.74, 2.2, 25.61], [0.91, 2.19, 23.12], [2.74, 4.81, 22.75], [0.91, 4.85, 19.53], [2.74, 2.59, 20.57], [0.92, 20.53, 30.68], [2.75, 17.92, 30.92], [0.91, 17.92, 28.29], [2.75, 20.53, 28.15], [0.91, 20.53, 25.61], [2.74, 17.92, 25.61], [0.91, 17.94, 22.95], [2.74, 20.56, 22.89], [0.91, 0.1, 19.98], [2.74, 17.77, 20.17]], "largest_force_eV_per_A": 0.02}, "notes_on_the_results": {"warnings": ["The joined cell has rearranged, moving an atom of Co in Co₂Si by 1.9 Å, and another search could end elsewhere.", "Co₂Si relaxed to a volume 6% under that of the measured structure from which it started."]}, "run_times": ["structure search with the learned potential PET-MAD and D3 (130 atoms): 242 s on 16 vCPUs (Intel Xeon).", "r²SCAN+rVV10 relaxation of a slab in our DFT code, 4 runs (40 to 130 atoms): 76 to 4,573 s each on 16 vCPUs (AMD EPYC, Intel Xeon).", "r²SCAN+rVV10 single point of a slab in our DFT code, 4 runs (40 to 130 atoms): 54 to 5,027 s each on 16 vCPUs (AMD EPYC).", "r²SCAN+rVV10 relaxation of a slab in our DFT code, 3 runs (90 atoms): 136 to 362 s each on 16 vCPUs (AMD EPYC, Intel Xeon).", "r²SCAN+rVV10 single point of a slab in our DFT code, 3 runs (90 atoms): 139 to 172 s each on 16 vCPUs (AMD EPYC)."]}